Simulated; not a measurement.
{"formula": "PrAl3(BO3)4", "space_group": "C2/c", "property": "surface energy and band edges", "of": {"face": "(1 1 -1)", "termination": "O, with 2 O at 0.80 Å beneath it as cut"}, "method": {"name": "r²SCAN on a slab, with HSE06 for the band edges that are marked so", "program": "our DFT code", "known_error": "In our tests on ten faces, ionisation energies were on average 0.4 eV off in HSE06 and 0.8 in r²SCAN, and up to 1.1 and 1.7 too low (MgO), and seven faces' affinities 0.3 and 0.4 eV off on average, and up to 0.9 and 1.2; the surface energy is untested."}, "notes": ["The band edges are the crystal's own, and leave out the face's states in the gap.", "The cut isn't flat, but goes round some atoms.", "The cut breaks 8.8 Al–O (1.85 to 1.97 Å) and 2.9 Pr–O (2.42 Å) bonds per nm², for the two new faces together.", "The band edges leave out the 4f levels of Pr, which may really lie in the gap and set the ionisation energy or the affinity.", "The slab is bare and stoichiometric. A learned potential (PET-OMat) chose its cut and starting positions, from which r²SCAN relaxed it, with its middle held. A reconstruction may have been missed.", "The remaining notes are on the crystal's structure and ground state.", "Pr is calculated as trivalent, with its 4f electrons held in the core, so their moment and levels are left out. Its PAW file is pslibrary's, regenerated with an added f projector that was set by agreement with VASP.", "Pr's filled 4f level can really lie above the anions' bands, and narrow the gap greatly.", "The gap in r²SCAN is usually too narrow, unless a real 4f level lies inside it."], "values": {"surface_energy_J_per_m2": 0.95, "ionisation_energy_eV": 7.41, "electron_affinity_eV": 1.77, "ionisation_energy_hse06_eV": 8.26, "electron_affinity_hse06_eV": 1.43, "gap_at_face_eV": 5.08, "filled_surface_states_above_valence_top_eV": 0.56, "tensile_surface_stress_averaged_over_directions_N_per_m": 3.1, "outer_atoms_move_out_from_slab_middle_A": {"O": -0.03}}, "structure": {"cell": {"a": 7.282, "b": 9.377, "c": 11.157, "beta": 103.49}, "sites": [["Pr", "4e", 0, 0.0379, 0.25], ["Al", "4e", 0, 0.5899, 0.25], ["Al", "8f", 0.0556, 0.251, 0.5286], ["B", "8f", 0.1925, 0.3159, 0.2222], ["B", "8f", 0.2478, 0.4709, 0.9938], ["O", "8f", 0.0614, 0.2454, 0.1365], ["O", "8f", 0.0941, 0.3982, 0.9252], ["O", "8f", 0.0964, 0.0999, 0.9402], ["O", "8f", 0.1604, 0.2622, 0.7055], ["O", "8f", 0.1861, 0.4584, 0.2432], ["O", "8f", 0.2489, 0.1189, 0.4958]], "relaxed_in": "r²SCAN", "starting_structure": "a calculated one from the Materials Project", "slab": {"atoms": 120, "thickness_A": 16.3, "surface_cell": {"a": 5.94, "b": 11.82, "gamma": 75.9}}}, "ground_state": {"method": "r²SCAN", "program": "our DFT code", "energy_above_hull_meV_per_atom": 0, "magnetic_order_without_4f_moments": "none"}, "notes_on_the_results": {"notes": ["Another cut of this face gives 0.95 J/m²."]}, "run_times": {"this_property": ["The learned potential PET-OMat, first guess at the structure, which DFT may not use (40 atoms): 13 s on 4 vCPUs (Intel Xeon).", "The learned potential PET-OMat, screening and relaxations of candidate slabs, 5 runs: from 13 s (at most 128 atoms) to 18 min (at most 128 atoms, 11 faces) on 16 vCPUs (AMD EPYC), summing to 37 min.", "Our DFT code, r²SCAN relaxation in a fixed cell, 8 runs (cell with vacuum): from 22 s (80 atoms, 6 k-points, 6 steps) to 94 s (320 atoms, 2 k-points, 9 steps) on 16 vCPUs, summing to 6.7 min.", "Our DFT code, r²SCAN single point, 16 runs: from 9 s (40 atoms, 48 k-points) to 2.4 min (320 atoms, 6 k-points, cell with vacuum) on 16 vCPUs, summing to 9.5 min.", "Our DFT code, r²SCAN single point with band energies, 4 runs (cell with vacuum): from 52 s (120 atoms, 8 k-points, bands at 22 k-points) to 6.0 min (320 atoms, 6 k-points, bands at 12 k-points) on 16 vCPUs, summing to 9.8 min.", "Our DFT code, r²SCAN single point with band energies, 2 runs (40 atoms, bands at 1 k-point): 26 s (18 k-points) and 35 s (30 k-points) on 4 vCPUs (Intel Xeon).", "Our DFT code, HSE06 single point, 4 runs: from 54 s (40 atoms, 18 k-points) to 53 min (80 atoms, 6 k-points, cell with vacuum) on 16 vCPUs, summing to 88 min.", "Our DFT code, HSE06 single point (200 atoms, 2 k-points, cell with vacuum): 4.1 h on 32 vCPUs (Intel Xeon).", "Together these used 171 vCPU-hours.", "These runs were for 4 cuts of its faces together."]}}